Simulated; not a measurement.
{"formula": "Ni4PdAlP", "space_group": "P4/mmm", "property": "surface energy and work function", "of": {"face": "(1 0 0)", "termination": "half a plane of Ni2Al, with Ni2PdP at 1.81 Å beneath it as cut"}, "method": {"name": "r²SCAN on a slab", "program": "dft", "known_error": "In our r²SCAN tests, work functions were 0.2 eV too low on average and up to 0.7 (37 faces of 16 crystals), and five elements' mean surface energies within 21% of measurement; compounds' are untested."}, "notes": ["The slab has no spin, so any moment that Ni would take up at the face is left out.", "The surface stress is rough: in our test on one face of a metal, it went from 0.8 to 1.9 N/m with the mesh and the thickness.", "The cut leaves half of one plane on each side, and a face that ends in a whole plane can have very different values.", "The slab is bare and stoichiometric. A learned potential (PET-OMat) chose its cut and starting positions, from which r²SCAN relaxed it. A reconstruction may have been missed, and no other thickness was tried."], "values": {"surface_energy_J_per_m2": 2.17, "work_function_eV": 4.43, "tensile_surface_stress_averaged_over_directions_N_per_m": 1.1, "outer_atoms_move_out_from_slab_middle_A": {"Ni": -0.14, "Al": -0.12}}, "structure": {"cell": {"a": 3.617, "c": 6.359}, "sites": [["Ni", "4i", 0, 0.5, 0.298], ["Pd", "1a", 0, 0, 0], ["Al", "1c", 0.5, 0.5, 0], ["P", "1b", 0, 0, 0.5]], "relaxed_in": "r²SCAN", "starting_structure": "a calculated one from the Open Quantum Materials Database", "slab": {"atoms": 56, "thickness_A": 14.5, "surface_cell": {"a": 3.62, "b": 12.72, "gamma": 90.0}}}, "ground_state": {"method": "r²SCAN", "program": "dft", "energy_above_hull_meV_per_atom": 0, "magnetic_order": "none"}, "notes_on_the_results": {"notes": ["The cut breaks 21.7 Ni–Ni (2.56 to 2.57 Å), 8.7 Ni–Al (2.62 Å), 8.7 Ni–P (2.22 Å), 8.7 Ni–Pd (2.62 Å) and 8.7 Pd–Al (2.56 Å) bonds per nm², for the two new faces together.", "Another cut of this face gives 2.15 J/m², as the mean of its two sides."]}, "run_times": {"this_property": ["The learned potential PET-OMat, first guess at the structure, which DFT may not use (7 atoms): 8 s on 4 vCPUs (AMD EPYC).", "The learned potential PET-OMat, screening and relaxations of candidate slabs, 4 runs (at most 112 atoms): from 45 s (1 face) to 3.3 min (13 faces) on 16 vCPUs, summing to 6.1 min.", "r²SCAN relaxation in a fixed cell, 5 runs (cell with vacuum, 4 steps): from 19 s (28 atoms, 64 k-points) to 2.4 min (56 atoms, 30 k-points) on 16 vCPUs, summing to 4.7 min.", "r²SCAN single point, 8 runs: from 9 s (14 atoms, 11×11×11 k-mesh) to 1.8 min (56 atoms, 60 k-points, cell with vacuum) on 16 vCPUs, summing to 6.2 min.", "r²SCAN single point, 2 runs (7 atoms): 37 s (2,430 k-points) and 60 s (2,520 k-points) on 4 vCPUs (Intel Xeon).", "Together these used 4.7 vCPU-hours.", "These runs were for 5 cuts of its faces together."]}}